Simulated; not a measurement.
{"formula": "V14WAl", "space_group": "Cmmm", "property": "relaxed structure and formation energy", "method": {"name": "r²SCAN", "program": "dft", "known_error": "On magnetic metals in our tests, it missed measured formation enthalpies by 0.08 eV per atom and volumes by 2% on average. Its competing phases and elements may have used any of our builds. Put on one zero, their energies agreed within 0.13 meV per atom in nine of ten, but about one magnetic run in fifty ended in another state."}, "notes": ["A learned potential took the relaxation's first steps, and DFT finished it. No distortion of lower symmetry was looked for, except any that an order of spins or orbitals brings, so the crystal may be unstable against one.", "The values with spin–orbit coupling rest on a further run, with no atom moved and the spins started along c. All the others leave it out.", "The hull is built from a list of measured and predicted phases of these elements, in the same method. Most of those were relaxed by a learned potential and then loosely by DFT, which in a few left the potential's cell as it was.", "In our tests the cohesive energies of 22 transition metals missed by 0.4 eV per atom on average, and a compound carries its elements' errors in proportion.", "The states at the Fermi level are averaged over about 0.1 eV.", "A label such as V1 counts that element's sites, in the structure's order.", "The formation energy is relative to bcc V, bcc W and fcc Al.", "Our list of phases has no other structure of this formula, so none was compared."], "caution": "Some of these results are doubtful; see the notes after them.", "structure": {"cell": {"a": 6.025, "b": 8.682, "c": 8.371}, "sites": [["V", "2a", 0, 0, 0], ["V", "2b", 0.5, 0, 0], ["V", "4e", 0.25, 0.25, 0], ["V", "4f", 0.25, 0.25, 0.5], ["V", "8n", 0, 0.2447, 0.248], ["V", "8o", 0.259, 0, 0.2416], ["W", "2c", 0.5, 0, 0.5], ["Al", "2d", 0, 0, 0.5]], "relaxed_in": "r²SCAN", "before_relaxation": {"source": "a calculated one from the Alexandria database", "space_group": "Cmmm", "cell": {"a": 6.035, "b": 8.646, "c": 8.433}, "sites": [["V", "2a", 0, 0, 0], ["V", "2b", 0.5, 0, 0], ["V", "4e", 0.25, 0.25, 0], ["V", "4f", 0.25, 0.25, 0.5], ["V", "8n", 0, 0.2456, 0.2475], ["V", "8o", 0.2572, 0, 0.241], ["W", "2c", 0.5, 0, 0.5], ["Al", "2d", 0, 0, 0.5]]}}, "values": {"formation_energy_eV_per_atom": -0.062, "energy_above_hull_meV_per_atom": 26, "cohesive_energy_eV_per_atom": 4.87, "band_gap_eV": 0.0, "states_at_fermi_level_per_eV_per_atom": 1.0, "unenhanced_sommerfeld_coefficient_mJ_per_K2_per_mol_of_atoms": 2.36, "density_g_per_cm3": 7.01, "volume_Å3_per_atom": 13.68, "magnetic_order": "antiferromagnetic", "kind_of_order_is_decided_in_this_method": true, "net_moment_μB_per_formula_unit": 0.0, "formation_energy_with_spin_orbit_eV_per_atom": -0.06, "band_gap_with_spin_orbit_eV": 0.0, "states_at_fermi_level_with_spin_orbit_per_eV_per_atom": 1.01, "dimensions_of_bonding": 3, "is_polar": false, "nearest_neighbours_Å": {"V–V": 2.49, "V–W": 2.61, "V–Al": 2.64}, "neighbours": {"V1, V2 and V3": "14 V (8 at 2.49 to 2.64 and 6 at 2.97 to 3.04 Å)", "V4": "10 V (4 at 2.59, 2 at 3.01 and 4 at 3.06 Å), 2 W at 2.64 Å and 2 Al at 2.64 Å", "V5": "12 V (8 at 2.57 to 2.65 and 4 at 2.97 to 3.04 Å), 1 Al at 2.99 Å and 1 W at 3.06 Å", "V6": "12 V at 2.49 to 3.12 Å, 1 W at 2.61 Å and 1 Al at 2.67 Å", "W": "12 V (4 at 2.61, 4 at 2.64 and 4 at 3.06 Å) and 2 Al at 3.01 Å", "Al": "12 V (4 at 2.64, 4 at 2.67 and 4 at 2.99 Å) and 2 W at 3.01 Å"}, "lowest_mixture_of_other_formulas": [{"formula": "V13W", "space_group": "P2/m", "share_of_atoms": 0.438, "formation_energy_eV_per_atom": -0.022, "structure_is_from": "our own calculations"}, {"formula": "V9W", "space_group": "P2_1/m", "share_of_atoms": 0.312, "formation_energy_eV_per_atom": -0.027, "structure_is_by_analogy": true}, {"formula": "V3Al", "space_group": "Fm-3m", "share_of_atoms": 0.25, "formation_energy_eV_per_atom": -0.278, "structure_is_from": "our own calculations"}], "energy_above_that_mixture_meV_per_atom": 26}, "notes_on_the_results": {"notes": ["The relaxed crystal is itself among the listed phases, one from Alexandria.", "DFT often gives a metal weak moments that the real one lacks, so this one's may not be real.", "In its magnetic order, a distortion strains the crystal by up to 0.4% and shifts atoms by up to 0.04 Å, which is averaged out in the structure that is given."]}, "run_times": {"relaxation_and_ground_state": ["The learned potential PET-OMat, first guess at the structure, which DFT may not use (16 atoms): 10 s on 4 vCPUs (AMD EPYC).", "r²SCAN single point, 3 runs (16 atoms): from 16 s (144 k-points, light settings) to 78 s (48 k-points, spin-polarised) on 4 vCPUs (AMD EPYC), summing to 2.1 min.", "r²SCAN single point, 19 runs: from 11 s (16 atoms, 144 k-points, spin-polarised, light settings) to 6.1 min (32 atoms, 480 k-points, spin-polarised) on 16 vCPUs (AMD EPYC), summing to 19 min.", "r²SCAN relaxation, 7 runs: from 40 s (16 atoms, 180 k-points, spin-polarised, 5 steps) to 4.8 min (32 atoms, 90 k-points, spin-polarised, 7 steps) on 16 vCPUs (AMD EPYC), summing to 10 min.", "r²SCAN single point (32 atoms, 72 k-points, spin-polarised, light settings): 6.0 min on 16 vCPUs (AMD EPYC).", "r²SCAN single point with band energies (32 atoms, 480 k-points, bands at 189 k-points, spin-polarised): 6.6 min on 16 vCPUs (AMD EPYC).", "r²SCAN single point with density of states (32 atoms, 54 k-points, 432-point k-mesh for the density of states, spin-polarised): 2.0 min on 16 vCPUs (AMD EPYC).", "r²SCAN+SOC single point with density of states (32 atoms, 54 k-points, 432-point k-mesh for the density of states): 6.6 min on 16 vCPUs (AMD EPYC).", "Together these used 13 vCPU-hours."]}}